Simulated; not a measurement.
{"formula": "Sr3In9Ge2", "space_group": "Immm", "property": "Bader charges", "method": {"name": "r²SCAN, with Bader's analysis of the density", "program": "our DFT code", "known_error": "In our tests on over 100 crystals, our DFT code's and VASP's mean charges of an element differed by 0.01 e in the median, and by about 0.3 e at most, in perchlorates, where our DFT code's match a calculation with all the electrons."}, "notes": ["Sites are numbered by element in the order of the structure's list, and are given only where an element's atoms differ by 0.05 e or more.", "A Bader charge is not an oxidation state: in a salt it's usually smaller, and in an alloy it also counts how the atoms share the space.", "Our own script averages the atoms' charges, and gives any maximum of the density on a bond between two like atoms of a non-metal or metalloid to those atoms.", "Electrons between the atoms, as in an electride, count as an atom's unless the density has a maximum there."], "values": {"mean_charges_e": {"Sr": 1.36, "In": -0.31, "Ge": -0.65}, "charges_of_unlike_sites_e": {"In1": -0.16, "In2": -0.3, "In3": -0.35}, "mean_basin_volumes_Å3": {"Sr": 21.2, "In": 29.5, "Ge": 27.1}}, "structure": {"cell": {"a": 5.122, "b": 10.896, "c": 13.735}, "sites": [["Sr", "2a", 0, 0, 0], ["Sr", "4i", 0, 0, 0.3139], ["In", "2d", 0.5, 0, 0.5], ["In", "8l", 0, 0.2748, 0.1416], ["In", "8l", 0, 0.3681, 0.3461], ["Ge", "4h", 0, 0.1978, 0.5]], "relaxed_in": "r²SCAN", "starting_structure": "a calculated one from the Alexandria database"}, "ground_state": {"method": "r²SCAN", "program": "our DFT code", "energy_above_hull_meV_per_atom": 72, "magnetic_order": "none"}, "run_times": {"this_property": ["Our DFT code, r²SCAN single point with Bader charges (14 atoms, 288 k-points): 16 s on 16 vCPUs (AMD EPYC)."]}}